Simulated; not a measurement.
{"formula": "ScVPt2Sn2", "space_group": "Pmn2_1", "property": "infrared spectrum", "method": {"name": "r²SCAN, from the harmonic vibrations at Γ and the Born charges, with those charges from Berry phases, and with the electronic permittivity in PBEsol+U (U = 2.4 eV on V)", "program": "dft", "known_error": "In our tests of r²SCAN on 200 measured infrared and Raman lines of 41 crystals, half of the frequencies were within 1.6% and nine in ten within 7%, soft ones worst, but no intensity was compared with a measurement; none of those tests was on a magnet."}, "notes": ["By symmetry, the optical modes are 6A2, seen in Raman spectra alone; and 11A1 + 5B1 + 11B2, seen in both Raman and infrared spectra.", "The magnetic order has less symmetry than the atoms, and the modes are averaged over its domains, so any splitting that it causes is left out.", "The lines are at their harmonic, transverse frequencies. Stability away from Γ wasn't calculated. Intensities are areas, averaged over directions and for a mole of the formula as it's written. A relative one has the largest as 100, and is null where symmetry forbids the line. Brackets give the direction of the field that is absorbed. Only the main shares of the kinetic energy are given.", "The values leave out spin–orbit coupling.", "The remaining notes are on the crystal's structure and ground state.", "In an intermetallic compound, boride, carbide or silicide of a transition metal, the gap in r²SCAN can be too wide as well as too narrow.", "r²SCAN can choose the wrong magnetic order, or give one to a crystal that really has none."], "caution": "The crystal's structure or ground state is in some doubt; see the notes after the results.", "values": {"infrared_active_lines": 27, "strongest_line_cm-1": null}, "structure": {"cell": {"a": 4.424, "b": 8.802, "c": 6.247}, "sites": [["Sc", "2a", 0, 0.1239, 0], ["V", "2a", 0, 0.625, 0.0097], ["Pt", "2a", 0, 0.3842, 0.2646], ["Pt", "2a", 0, 0.8624, 0.2436], ["Sn", "2a", 0, 0.1262, 0.4949], ["Sn", "2a", 0, 0.624, 0.5198]], "relaxed_in": "r²SCAN", "starting_structure": "a calculated one from the Open Quantum Materials Database"}, "ground_state": {"method": "r²SCAN", "program": "dft", "energy_above_hull_meV_per_atom": 0, "magnetic_order": "antiferromagnetic"}, "notes_on_the_results": {"notes": ["HSE06 gave no electronic permittivity. The response to a field didn't converge with the k-points of our usual mesh, and no finer one was run. So PBEsol stood in for HSE06, with a U of 2.4 eV on V. In our tests PBEsol+U's value was 8 to 34% above HSE06's in seven magnets, and 81% in one with a narrow gap, so it doesn't compare well with another crystal's in HSE06. In PBEsol+U the least direct gap is only 0.26 eV, under our limit of 0.3 eV, below which the response to a field may not be converged. So the spectrum's numbers are only as calculated, and none but the number of lines counts as a value.", "The Born charges, as means over directions and each element's atoms, are 2.94 for Sc, 1.82 for V, −3.84 for Pt and 1.46 for Sn. A line's dipole needn't follow from the mean Born charges, since their principal values run from 2.55 to 3.69 for Sc, from 0.25 to 2.62 for V, from −4.59 to −2.74 for Pt and from 0.78 to 1.96 for Sn.", "The remaining notes are on the crystal's structure and ground state.", "In its magnetic order, a distortion shifts atoms by up to 0.01 Å, which is averaged out in the structure that is given.", "The ground state's band edges weren't searched for again with spin–orbit coupling, so its gap with that may be too wide."]}, "run_times": {"this_property": ["r²SCAN finite-difference Γ-point phonons with their ground state (24 atoms, 72 k-points, spin-polarised): 61 min on 16 vCPUs (Intel Xeon).", "r²SCAN single point with Berry-phase polarisation, 37 runs (24 atoms, 5×5×5 k-mesh, spin-polarised): 83 s to 5.3 min each on 16 vCPUs (Intel Xeon), summing to 2.3 h.", "HSE06 single point (24 atoms, 16 k-points, spin-polarised): 3.0 min on 16 vCPUs (Intel Xeon).", "HSE06 DFPT permittivity and Born charges with their ground state (24 atoms, 16 k-points, spin-polarised): 6.0 h on 32 vCPUs (Intel Xeon).", "PBEsol+U single point, 4 runs (24 atoms, spin-polarised): from 34 s (16 k-points, light settings) to 55 s (3×3×3 k-mesh) on 4 vCPUs (Intel Xeon), summing to 3.0 min.", "PBEsol+U single point (24 atoms, 72 k-points, spin-polarised): 43 s on 16 vCPUs (Intel Xeon).", "PBEsol+U search for the lowest filling of the orbitals, 2 runs (24 atoms, 6 k-points, spin-polarised, light settings): 76 to 92 s each on 4 vCPUs (Intel Xeon).", "PBEsol+U single point with band energies, 3 runs (24 atoms, 72 k-points, spin-polarised): from 87 s (bands at 11 k-points) to 4.2 min (bands at 102 k-points) on 16 vCPUs, summing to 7.3 min.", "PBEsol+U DFPT permittivity and Born charges with their ground state (24 atoms, 72 k-points, 5×5×5 k-mesh for the density and further k-points of its own for the field's response, spin-polarised): 31 min on 32 vCPUs (Intel Xeon).", "Together these used 266 vCPU-hours."]}}